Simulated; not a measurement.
{"series": "The resistance of grain boundaries in Hf (hcp): twins by 180° about the boundary's normal", "what_changes": "the plane. A member keeps its usual name, which may be another description of the same boundary.", "about": "These values are gathered from the members' own records, and the series may have further members that aren't given here. A pair of members is compared in the methods that have both. The methods disagree on it if two put it in opposite orders, each by more than any stated margin, and it's otherwise too close to tell if one is within that margin. Signs are counted likewise. A percentage is null where the mean size is within the margin. Agreement between methods doesn't show that they're right.", "quantities": [{"quantity": "the specific resistance at 300 K, in fΩ m²", "methods_and_checks": ["Landauer transmission from plane-wave DFT, in r²SCAN, PBEsol, LAK (the meta-GGA of Lebeda, Aschebrock and Kümmel) and PBEsol+SOC (with spin–orbit coupling), across one flat, ordered boundary that r²SCAN relaxed from potentials' proposals. The resistance leaves out the perfect crystals' ballistic one. This method missed its lab check. As a share of what measured polycrystals show for each boundary crossed, which is itself uncertain by up to twofold, the median resistance of clean coincidence boundaries was about 90% in Al, 20% in Cu and 20% in Ni. Against less certain measurements it was about 50% in Au and 80% in Mo. Aluminium's coherent twin resisted 9 times as much as in its one measurement, in each of two programs. Earlier studies by this method missed too, as real boundaries in bulk metals resisted more than the calculated ones."], "members": [{"member": "(10-11)[1-210] symmetric tilt boundary", "r²SCAN": 1.81, "PBEsol": 1.84, "LAK": 1.69, "PBEsol+SOC": 1.93}, {"member": "(10-12)[1-210] symmetric tilt boundary", "r²SCAN": 1.04, "PBEsol": 1.07, "LAK": 1.05, "PBEsol+SOC": 1.15}, {"member": "(10-13)[1-210] symmetric tilt boundary", "r²SCAN": 2.33, "PBEsol": 2.52, "LAK": 2.11, "PBEsol+SOC": 2.61}, {"member": "(10-14)[1-210] symmetric tilt boundary", "r²SCAN": 2.64, "PBEsol": 2.77, "LAK": 2.6, "PBEsol+SOC": 2.84}, {"member": "(11-21)[1-100] symmetric tilt boundary", "r²SCAN": 1.67, "PBEsol": 1.55, "LAK": 1.81, "PBEsol+SOC": 1.53}, {"member": "(11-22)[1-100] symmetric tilt boundary", "r²SCAN": 3.44, "PBEsol": 3.12, "LAK": 3.66, "PBEsol+SOC": 3.1}, {"member": "(11-23)[1-100] symmetric tilt boundary", "r²SCAN": 3.8, "PBEsol": 3.43, "LAK": 4.04, "PBEsol+SOC": 3.49}, {"member": "(11-24)[1-100] symmetric tilt boundary", "note": "Its disturbed atoms lie in separate layers, or spread over more than 9 Å, so it may include a fault beside the named boundary, and its values are those of the whole. A lower candidate was set aside, since its grains had distorted to their middles or its relaxation hadn't ended. The bicrystal in which it was searched was distorted even in its grains' middles, so thicker grains may have another form. Most of that bicrystal's atoms fit neither grain, so this is a wide layer, whose form may depend on the cell.", "r²SCAN": 3.49, "PBEsol": 3.25, "LAK": 3.73, "PBEsol+SOC": 3.36}, {"member": "(20-21)[1-210] symmetric tilt boundary", "r²SCAN": 1.79, "PBEsol": 1.84, "LAK": 1.83, "PBEsol+SOC": 1.94}, {"member": "(20-23)[1-210] symmetric tilt boundary", "r²SCAN": 2.12, "PBEsol": 2.2, "LAK": 2.18, "PBEsol+SOC": 2.26}, {"member": "(21-31) twin boundary", "note": "The bicrystal in which it was searched was distorted even in its grains' middles, so thicker grains may have another form.", "r²SCAN": 3.1, "PBEsol": 2.85, "LAK": 3.36, "PBEsol+SOC": 2.92}, {"member": "(21-32) twin boundary", "note": "An atom moved by 0.2 Å in the last relaxation, so this form differs from the bicrystal's.", "r²SCAN": 2.51, "PBEsol": 2.49, "LAK": 2.52, "PBEsol+SOC": 2.34}, {"member": "(21-33) twin boundary", "r²SCAN": 2.24, "PBEsol": 2.18, "LAK": 2.29, "PBEsol+SOC": 2.21}, {"member": "(21-34) twin boundary", "r²SCAN": 2.08, "PBEsol": 2.07, "LAK": 2.08, "PBEsol+SOC": 2.03}, {"member": "(22-41)[1-100] symmetric tilt boundary", "note": "The bicrystal in which it was searched was distorted even in its grains' middles, so thicker grains may have another form.", "r²SCAN": 1.11, "PBEsol": 1.15, "LAK": 1.15, "PBEsol+SOC": 1.18}, {"member": "(22-43)[1-100] symmetric tilt boundary", "r²SCAN": 2.67, "PBEsol": 2.39, "LAK": 2.93, "PBEsol+SOC": 2.34}, {"member": "(30-31)[1-210] symmetric tilt boundary", "r²SCAN": 2.95, "PBEsol": 2.8, "LAK": 3.1, "PBEsol+SOC": 2.82}, {"member": "(30-32)[1-210] symmetric tilt boundary", "r²SCAN": 2.81, "PBEsol": 2.66, "LAK": 2.95, "PBEsol+SOC": 2.7}, {"member": "(30-34)[1-210] symmetric tilt boundary", "note": "In the transmission's longer slab r²SCAN leaves a force of 0.12 eV/Å on a relaxed atom.", "r²SCAN": 2.94, "PBEsol": 2.84, "LAK": 2.85, "PBEsol+SOC": 2.83}, {"member": "(31-41) twin boundary", "r²SCAN": 3.22, "PBEsol": 2.82, "LAK": 3.91, "PBEsol+SOC": 2.86}, {"member": "(31-42) twin boundary", "note": "The bicrystal in which it was searched was distorted even in its grains' middles, so thicker grains may have another form.", "r²SCAN": 3.09, "PBEsol": 2.81, "LAK": 3.32, "PBEsol+SOC": 2.82}, {"member": "(31-43) twin boundary", "note": "The bicrystal in which it was searched was distorted even in its grains' middles, so thicker grains may have another form.", "r²SCAN": 3.35, "PBEsol": 3.07, "LAK": 3.72, "PBEsol+SOC": 3.06}, {"member": "(31-44) twin boundary", "r²SCAN": 2.3, "PBEsol": 2.27, "LAK": 2.4, "PBEsol+SOC": 2.29}, {"member": "(32-51) twin boundary", "r²SCAN": 1.98, "PBEsol": 1.93, "LAK": 2.09, "PBEsol+SOC": 2.03}, {"member": "(32-52) twin boundary", "note": "Few or none of the search's random starts led straight to this form, so a lower one may well exist. The bicrystal in which it was searched was distorted even in its grains' middles, so thicker grains may have another form.", "r²SCAN": 2.53, "PBEsol": 2.37, "LAK": 2.66, "PBEsol+SOC": 2.39}, {"member": "Σ13 (31-40)[0001] symmetric tilt boundary", "note": "The bicrystal in which it was searched was distorted even in its grains' middles, so thicker grains may have another form.", "r²SCAN": 4.19, "PBEsol": 3.26, "LAK": 5.55, "PBEsol+SOC": 3.36}, {"member": "Σ19 (32-50)[0001] symmetric tilt boundary", "note": "The bicrystal in which it was searched was distorted even in its grains' middles, so thicker grains may have another form.", "r²SCAN": 1.58, "PBEsol": 1.54, "LAK": 1.67, "PBEsol+SOC": 1.71}, {"member": "Σ7 (21-30)[0001] symmetric tilt boundary", "r²SCAN": 3.13, "PBEsol": 2.67, "LAK": 3.76, "PBEsol+SOC": 2.79}, {"member": "Σ7 (41-50)[0001] symmetric tilt boundary", "note": "Its disturbed atoms lie in separate layers, or spread over more than 9 Å, so it may include a fault beside the named boundary, and its values are those of the whole. Few or none of the search's random starts led straight to this form, so a lower one may well exist. The bicrystal in which it was searched was distorted even in its grains' middles, so thicker grains may have another form. Most of that bicrystal's atoms fit neither grain, so this is a wide layer, whose form may depend on the cell.", "r²SCAN": 3.74, "PBEsol": 2.98, "LAK": 4.7, "PBEsol+SOC": 3.04}], "agreement": {"margin": 0.02, "all methods": {"on_each_member's_sign": {"agree": 29, "disagree": 0}, "on_each_pair's_order": {"agree": 350, "disagree": 37, "too_close_to_tell": 19}}, "PBEsol against r²SCAN": {"on_each_member's_sign": {"agree": 29, "disagree": 0}, "on_each_pair's_order": {"agree": 375, "disagree": 17, "too_close_to_tell": 14}, "mean_difference": -0.169, "mean_absolute_difference_as_percent_of_the_mean_size": 7.9, "mean_absolute_difference_in_changes_between_members_as_percent_of_their_mean_size": 28.9}, "LAK against r²SCAN": {"on_each_member's_sign": {"agree": 29, "disagree": 0}, "on_each_pair's_order": {"agree": 381, "disagree": 15, "too_close_to_tell": 10}, "mean_difference": 0.209, "mean_absolute_difference_as_percent_of_the_mean_size": 9.3, "mean_absolute_difference_in_changes_between_members_as_percent_of_their_mean_size": 34.7}, "PBEsol+SOC against r²SCAN": {"on_each_member's_sign": {"agree": 29, "disagree": 0}, "on_each_pair's_order": {"agree": 375, "disagree": 17, "too_close_to_tell": 14}, "mean_difference": -0.128, "mean_absolute_difference_as_percent_of_the_mean_size": 8.2, "mean_absolute_difference_in_changes_between_members_as_percent_of_their_mean_size": 30.3}}}]}